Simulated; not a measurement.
{"formula": "MgCO3", "space_group": "R-3c", "property": "quasiparticle band gap", "method": {"name": "G₀W₀ from r²SCAN, without phonons or spin–orbit coupling", "program": "dft", "known_error": "In our tests on 11 crystals to which it gave over 7 eV, G₀W₀ from r²SCAN missed the measured band gap by 0.45 eV on average and by up to 0.9, and was too wide in all five oxides and too narrow in three of four fluorides."}, "notes": ["Excitons absorb light below this gap: by some tens of meV in a covalent semiconductor, by up to several tenths of an eV in an oxide, and by 1 to 4 eV where molecular ions or separate groups, such as NO₂⁻ or VO₄³⁻, hold them.", "The DFT code gives the quasiparticle levels, and our own scripts extrapolate them in plane waves and k-points and interpolate them onto a denser mesh of k-points.", "Coordinates of k are in the reciprocal axes of the conventional cell."], "caution": "The crystal's structure or ground state is in some doubt; see the notes after the results.", "structure": {"cell": {"a": 4.636, "c": 14.949}, "sites": [["Mg", "6b", 0, 0, 0], ["C", "6a", 0, 0, 0.25], ["O", "18e", 0.277, 0, 0.25]], "relaxed_in": "r²SCAN", "starting_structure": "a measured one from the Crystallography Open Database"}, "values": {"band_gap_eV": 9.14, "gap_type": "indirect", "valence_top_at": "near k = (0.31, 0.31, 0)", "conduction_bottom_at": "near k = (0, 0, 1)", "least_direct_gap_eV": 9.59, "least_direct_gap_at": "near k = (0, 0.01, 0.67)", "numerical_error_eV": 0.08, "quasiparticle_weight_at_valence_top": 0.81, "quasiparticle_weight_at_conduction_bottom": 0.85, "gap_between_the_same_states_in_r²SCAN_eV": 5.82, "gap_between_the_same_states_with_bare_exchange_eV": 17.0}, "ground_state": {"method": "r²SCAN", "program": "dft", "energy_above_hull_meV_per_atom": 0, "band_gap_eV": 5.82, "magnetic_order": "none"}, "notes_on_the_results": {"notes": ["On 64 k-points, with the screening and the empty bands cut off at 100 eV, G₀W₀'s gap is an unconverged 8.77 eV. Extrapolating the mesh, from 32 and 64 points, changes that by 0.00 eV. Extrapolating the basis, by runs with harder PAW files and cutoffs of up to 400 eV on a coarser mesh, and by a remainder that is fitted to higher cutoffs in small cells, changes it by +0.37 eV. An edge lies between the mesh's points, where the correction is interpolated. The numerical error is about ±0.08 eV, mostly from the basis.", "Leaving out phonons usually makes so wide a gap wider than the real one, but G₀W₀ itself can fall short here, and the two errors then partly cancel: against measured gaps with the phonons' narrowing removed, G₀W₀ from r²SCAN was 0.3 eV too narrow in MgO and 0.9 in LiF.", "The remaining notes are on the crystal's structure and ground state.", "Learned potentials relaxed some other structures of this formula and put them higher, and DFT didn't calculate them, so one may still be lower."]}, "run_times": {"this_property": ["G₀W₀@r²SCAN quasiparticle energies with their ground state, 5 runs (10 atoms): from 7 s (2×2×2 k-mesh, 243 bands, 100 eV screening cutoff) to 24 s (2×2×2 k-mesh, 915 bands, 260 eV screening cutoff) on 4 vCPUs (AMD EPYC), summing to 71 s.", "G₀W₀@r²SCAN quasiparticle energies with their ground state (10 atoms, 2×2×2 k-mesh, 1,717 bands, 400 eV screening cutoff): 23 s on 16 vCPUs (AMD EPYC).", "r²SCAN single point with band energies (10 atoms, 100 k-points, bands at 9 k-points): 5 s on 4 vCPUs (AMD EPYC).", "Together these used 11 vCPU-minutes."]}}